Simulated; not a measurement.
{"formula": "ZnSnO3", "space_group": "R-3", "property": "surface energy and band edges", "of": {"face": "(0 0 0 1)", "termination": "Zn, with 3 O at 0.75 Å beneath it as cut"}, "method": {"name": "r²SCAN on a slab, with HSE06 for the band edges that are marked so", "program": "dft", "known_error": "In our tests on ten faces, ionisation energies were on average 0.4 eV off in HSE06 and 0.8 in r²SCAN, and up to 1.1 and 1.7 too low (MgO), and seven faces' affinities 0.3 and 0.4 eV off on average, and up to 0.9 and 1.2; the surface energy is untested."}, "notes": ["The cut breaks 24.7 Zn–O (2.29 Å) bonds per nm², for the two new faces together.", "The slab is bare and stoichiometric. A learned potential (PET-OMat) chose its cut and starting positions, from which r²SCAN relaxed it, with its middle held. A reconstruction may have been missed.", "The values leave out spin–orbit coupling.", "The remaining notes are on the crystal's structure and ground state.", "A real form can lie above another if it is made at high pressure or temperature. DFT can also misrank two forms, as r²SCAN puts rutile above anatase, and hcp Co above bcc.", "The gap of an oxide of Zn, Cd, In or tetravalent Sn in r²SCAN is often half the real one."], "caution": "The crystal's structure or ground state is in some doubt; see the notes after the results.", "values": {"surface_energy_J_per_m2": 0.56, "ionisation_energy_eV": 7.02, "electron_affinity_eV": 4.82, "ionisation_energy_hse06_eV": 7.85, "electron_affinity_hse06_eV": 4.49, "gap_at_face_eV": 2.2, "tensile_surface_stress_averaged_over_directions_N_per_m": -2.0, "outer_atoms_move_out_from_slab_middle_A": {"Zn": -0.56}}, "structure": {"cell": {"a": 5.299, "c": 14.06}, "sites": [["Zn", "6c", 0, 0, 0.1352], ["Sn", "6c", 0, 0, 0.3503], ["O", "18f", 0.0074, 0.3061, 0.2519]], "relaxed_in": "r²SCAN", "starting_structure": "a calculated one from the Materials Project", "slab": {"atoms": 50, "thickness_A": 23.4, "surface_cell": {"a": 5.3, "b": 5.3, "gamma": 120.0}}}, "ground_state": {"method": "r²SCAN", "program": "dft", "energy_above_hull_meV_per_atom": 55, "magnetic_order": "none"}, "notes_on_the_results": {"notes": ["The remaining notes are on the crystal's structure and ground state.", "Another structure of this formula, one from the Materials Project in space group R3c, lies 23 meV per atom below the crystal."]}, "run_times": {"this_property": ["The learned potential PET-OMat, first guess at the structure, which DFT may not use (10 atoms): 8 s on 4 vCPUs (Intel Xeon).", "The learned potential PET-OMat, screening and relaxations of candidate slabs, 3 runs (at most 128 atoms): from 70 s (1 face) to 4.2 min (14 faces) on 16 vCPUs, summing to 6.8 min.", "r²SCAN relaxation in a fixed cell, 6 runs (cell with vacuum): from 12 s (30 atoms, 16 k-points, 3 steps) to 9.4 min (90 atoms, 8 k-points, 7 steps) on 16 vCPUs (AMD EPYC), summing to 17 min.", "r²SCAN single point, 6 runs: from 5 s (10 atoms, 96 k-points) to 26 s (40 atoms, 6 k-points, cell with vacuum) on 4 vCPUs (AMD EPYC), summing to 67 s.", "r²SCAN single point, 6 runs (cell with vacuum): from 9 s (50 atoms, 16 k-points) to 58 s (90 atoms, 8 k-points) on 16 vCPUs (AMD EPYC), summing to 3.2 min.", "r²SCAN single point with band energies, 3 runs (cell with vacuum): from 22 s (50 atoms, 16 k-points, bands at 14 k-points) to 4.6 min (90 atoms, 8 k-points, bands at 22 k-points) on 16 vCPUs (AMD EPYC), summing to 6.5 min.", "r²SCAN single point with band energies, 2 runs (10 atoms, bands at 1 k-point): 3 s (98 k-points) and 3 s (4×4×4 k-mesh) on 4 vCPUs (AMD EPYC).", "HSE06 single point with band energies (10 atoms, 98 k-points, bands at 1 k-point): 17 s on 16 vCPUs (AMD EPYC).", "HSE06 single point, 3 runs (cell with vacuum): from 69 s (30 atoms, 9 k-points) to 62 min (60 atoms, 6 k-points) on 16 vCPUs (AMD EPYC), summing to 67 min.", "Together these used 27 vCPU-hours.", "These runs were for 3 cuts of its faces together."]}}